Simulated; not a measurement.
{"formula": "YCo3B2", "space_group": "P6/mmm", "property": "sound speeds, the Debye temperature, and rough estimates of the thermal conductivity", "method": {"name": "Christoffel's equation for sound, starting from the crystal as relaxed in optB86b-vdW", "program": "VASP 6.6.1", "run_in": "optB86b-vdW", "by_quantity": ["Debye temperature, longitudinal speed of sound, transverse speed of sound: optB86b-vdW, from the elastic constants"], "in_general": "The elastic constants, from strained cells in the ground state's own method, give the speeds and the Debye temperature. Cahill's model gives the conductivity of a glass, and Slack's formula a rough one for the crystal, with no scattering calculated and the anharmonicity guessed from Poisson's ratio. In our test on 51 measured crystals, with r²SCAN's elastic constants, Slack's was typically off by a factor of 2.6, either way. The ground state's own program gives the stresses. Our own scripts fit the elastic constants to them, and apply the published formulas."}, "structure": {"cell": {"a": 4.966, "c": 3.017}, "sites": [["Y", "1a", 0, 0, 0], ["Co", "3g", 0.5, 0, 0.5], ["B", "2c", "1/3", "2/3", 0]], "relaxed_in": "optB86b-vdW", "starting_structure": "a measured one from the Crystallography Open Database"}, "values": {"longitudinal_sound_speed_of_a_polycrystal_in_km/s": 7.22, "shear_sound_speed_of_a_polycrystal_in_km/s": 4.16, "Debye_mean_of_the_sound_speeds_in_km/s": 4.61, "highest_sound_speed_in_any_direction_in_km/s": 7.38, "lowest_sound_speed_in_any_direction_in_km/s": 3.71, "acoustic_impedance_of_a_polycrystal_in_MRayl": 53.5, "Debye_temperature_from_the_elastic_constants_in_K": 622, "least_lattice_thermal_conductivity_at_300_K_by_Cahill's_model_in_W/(m_K)": 1.39, "lattice_thermal_conductivity_at_300_K_by_Slack's_formula_in_W/(m_K)": null}, "notes_on_the_results": {"notes": ["Sound, from the elastic constants by VASP's optB86b-vdW: in a polycrystal 7.22 km/s lengthwise and 4.16 in shear, from a bulk modulus of 216 GPa, a shear modulus of 128 GPa and a density of 7.41 g/cm³. Its acoustic impedance is 53.5 MRayl.", "The three waves' speeds in km/s are 7.35, 4.48 and 4.24 along a; 6.59, 4.24 and 4.24 along c. Over all directions they range from 3.71 to 7.38.", "Debye temperature: 622 K, from a mean speed of 4.61 km/s, which is over the single crystal's directions and weights the slowest waves most.", "Cahill's model gives 1.39 W/(m K) at 300 K for the conductivity that its lattice would have as a glass, which is roughly the least that it could have.", "In optB86b-vdW it is a metal, whose electrons carry and scatter heat, so Slack's estimate is left out."]}, "run_times": {"this_calculation": ["The learned potential PET-OMat, finite-difference Hessian to precondition DFT's relaxation, 4 runs (6 atoms): 1 to 9 s each on 4 vCPUs (Intel Xeon), summing to 19 s.", "VASP, optB86b-vdW relaxation in a fixed cell for the elastic constants, 4 runs (6 atoms, 4,312 k-points): from 2.4 min (1 step) to 23 min (2 steps) on 16 vCPUs, summing to 45 min.", "Together these used 12 vCPU-hours."]}}